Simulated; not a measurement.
{"formula": "Mg5NpN5", "space_group": "C2/m", "property": "orbital make-up of the electronic states", "method": {"name": "r²SCAN, with Löwdin's projections of the states", "program": "our DFT code", "known_error": "In our tests on 61 crystals, our DFT code and VASP agreed within 0.05 eV on a centre and 1 point on a share nine times in ten, but another choice of orbitals often changes a share by 10 to 60% of itself, and typically moves a centre by 0.1 eV, or by 0.3 for an early metal's d and 0.7 for a metal's p."}, "notes": ["Our DFT code projects the states on free atoms' orbitals, made orthogonal by Löwdin's method, and our own script averages over energy, so counts and shares are approximate.", "A shell's centre is the mean energy of the middle 80% of its filled states, over all its element's atoms, and its marks are the means around their 10% and 90% points. Its count includes its share of the bonds, so a formally empty shell has one too.", "What a shell has below the lowest energy that is counted, as in the 2s bands of N, O and F, is left out, so its count can be short.", "Energies are from the valence-band top, and states are counted down to −12 eV. A shell may have gaps between its marks, so its centre is a mean and needn't be a level. Weight in a distant band can pull a mark far out, and the centre too.", "In reality the 5f states of Np are much changed by spin–orbit coupling and by correlation, which are left out, so their figures are only a rough guide.", "The shares of the highest filled and the lowest empty state are means over any states that are degenerate with them. Those within 0.3 eV can differ, since a flatter band nearby can outweigh that state.", "The d shell of Np is wide enough to take in part of the neighbours' states, so its weight in the filled states can be too high.", "The remaining notes are on the crystal's structure and ground state.", "A partly filled 5f shell has several states in r²SCAN, and a calculation can end in one that is up to 0.1 eV per atom above the lowest, with another gap and another ranking of the magnetic orders.", "The ground state's moments on neptunium are the spins alone, without the orbital moments that spin–orbit coupling brings. The real moments on neptunium, and their order, may be quite different, or they may vanish.", "r²SCAN puts the filled 5f levels of neptunium too high and the empty ones too low, so the real gap may be much wider than r²SCAN's.", "With spin–orbit coupling a gap in r²SCAN is usually too narrow, so it needn't be nearer the real one than the gap without.", "r²SCAN can choose the wrong magnetic order, or give one to a crystal that really has none."], "caution": "Some of these results are doubtful; see the notes after them.", "values": {"filled_shells": {"Np 6d": {"electrons_per_atom": 2.1, "centre_eV": -4.95, "lower_mark_eV": -6.2, "upper_mark_eV": -3.2}, "Np 5f": {"electrons_per_atom": 3.8, "centre_eV": -2.37, "lower_mark_eV": -4.2, "upper_mark_eV": -1.3}, "N 2p": {"electrons_per_atom": 4.4, "centre_eV": -3.5, "lower_mark_eV": -5.5, "upper_mark_eV": -1.9}}, "shares_within_0.3_eV_of_the_valence_band_top_percent": {"N 2p": 24, "Np 5f": 14, "Np 6d": 1, "the rest": 61}, "shares_within_0.3_eV_of_the_conduction_band_bottom_percent": {"Np 5f": 83, "N 2p": 7, "Np 6d": 1, "the rest": 9}, "shares_of_the_highest_filled_state_percent": {"N 2p": 24, "Np 5f": 20, "Np 6d": 1, "the rest": 55}, "shares_of_the_lowest_empty_state_percent": {"Np 5f": 93, "N 2p": 4, "the rest": 3}}, "structure": {"cell": {"a": 10.067, "b": 4.451, "c": 6.254, "beta": 108.74}, "sites": [["Mg", "2a", 0, 0, 0], ["Mg", "4i", 0.312, 0, 0.1649], ["Mg", "4i", 0.3258, 0, 0.656], ["Np", "2c", 0, 0, 0.5], ["N", "2d", 0, 0.5, 0.5], ["N", "4i", 0.1535, 0, 0.3316], ["N", "4i", 0.1645, 0, 0.8252]], "relaxed_in": "r²SCAN", "starting_structure": "a calculated one from the Alexandria database"}, "ground_state": {"method": "r²SCAN", "program": "our DFT code", "energy_above_hull_meV_per_atom": 44, "magnetic_order": "antiferromagnetic"}, "notes_on_the_results": {"notes": ["The rest of the states lies in shells that aren't named, such as most elements' outer s, or in no orbital, as between the atoms. At the valence-band top it is so large that the named shells are a poor description. Most metals' empty p shells aren't projected on, so their neighbours' counts and shares take in part of that weight."]}, "run_times": {"this_property": ["Our DFT code, r²SCAN single point with density of states (22 atoms, 120 k-points, 792-point k-mesh for the density of states, spin-polarised): 3.6 min on 16 vCPUs (Intel Xeon)."]}}